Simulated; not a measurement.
{"series": "Ions by the loss of OSiH3 from MCl(OSiH3), in the gas", "what_changes": "the central atom, M", "about": "These values are gathered from the members' own records, and the series may have further members that aren't given here. A pair of members is compared in the methods that have both. The methods disagree on it if two put it in opposite orders, each by more than any stated margin, and it's otherwise too close to tell if one is within that margin. Signs are counted likewise. A percentage is null where the mean size is within the margin. Agreement between methods doesn't show that they're right.", "quantities": [{"quantity": "the threshold at 0 K of dissociative attachment, with the electron on what is lost, in eV", "methods_and_checks": ["A threshold is the least energy that an electron has to bring for the parts at rest, with no barrier or resonance calculated, and a negative one means that the step gives out energy. Single points in PySCF, in a triple-zeta basis with diffuse functions (quadruple zeta for CCSD(T)), on ωB97X-D3(BJ) structures, with a shared spin–orbit shift and, unless the value is vertical, zero-point energy. A member may never have been made. Each ion has the lowest form that any start reached. Other isomers weren't searched for, and may lie lower. Thresholds of attachment aren't checked against measurements."], "members": [{"member": "e⁻ + ZnCl(OSiH3) → ZnCl + SiH3O⁻", "ωB97M-V": 1.18, "PBE0-D3(BJ)": 1.12, "r²SCAN-D4": 1.09, "B2GP-PLYP-D3(BJ)": 1.23, "CCSD(T)": 1.35}, {"member": "e⁻ + AlCl(OSiH3) → AlCl + SiH3O⁻", "ωB97M-V": 0.3, "PBE0-D3(BJ)": 0.6, "r²SCAN-D4": 0.74, "B2GP-PLYP-D3(BJ)": 0.6, "CCSD(T)": 0.48}, {"member": "e⁻ + SiCl(OSiH3) → SiCl + SiH3O⁻", "ωB97M-V": 2.35, "PBE0-D3(BJ)": 2.2, "r²SCAN-D4": 2.15, "B2GP-PLYP-D3(BJ)": 2.32, "CCSD(T)": 2.27}], "agreement": {"margin": 0.05, "all methods": {"on_each_member's_sign": {"agree": 3, "disagree": 0}, "on_each_pair's_order": {"agree": 3, "disagree": 0}}, "PBE0-D3(BJ) against ωB97M-V": {"on_each_member's_sign": {"agree": 3, "disagree": 0}, "on_each_pair's_order": {"agree": 3, "disagree": 0}, "mean_difference": 0.03, "mean_absolute_difference_as_percent_of_the_mean_size": 13.3, "mean_absolute_difference_in_changes_between_members_as_percent_of_their_mean_size": 22.0}, "r²SCAN-D4 against ωB97M-V": {"on_each_member's_sign": {"agree": 3, "disagree": 0}, "on_each_pair's_order": {"agree": 3, "disagree": 0}, "mean_difference": 0.05, "mean_absolute_difference_as_percent_of_the_mean_size": 19.1, "mean_absolute_difference_in_changes_between_members_as_percent_of_their_mean_size": 31.2}, "B2GP-PLYP-D3(BJ) against ωB97M-V": {"on_each_member's_sign": {"agree": 3, "disagree": 0}, "on_each_pair's_order": {"agree": 3, "disagree": 0}, "mean_difference": 0.107, "mean_absolute_difference_as_percent_of_the_mean_size": 9.9, "mean_absolute_difference_in_changes_between_members_as_percent_of_their_mean_size": 16.1}, "CCSD(T) against ωB97M-V": {"on_each_member's_sign": {"agree": 3, "disagree": 0}, "on_each_pair's_order": {"agree": 3, "disagree": 0}, "mean_difference": 0.09, "mean_absolute_difference_as_percent_of_the_mean_size": 11.2, "mean_absolute_difference_in_changes_between_members_as_percent_of_their_mean_size": 12.7}}}, {"quantity": "the threshold at 0 K of dissociative ionisation, in eV", "methods_and_checks": ["A threshold is the least energy that an electron has to bring for the parts at rest, with no barrier or resonance calculated, and a negative one means that the step gives out energy. Single points in PySCF, in a triple-zeta basis with diffuse functions (quadruple zeta for CCSD(T)), on ωB97X-D3(BJ) structures, with a shared spin–orbit shift and, unless the value is vertical, zero-point energy. A member may never have been made. Each ion has the lowest form that any start reached. Other isomers weren't searched for, and may lie lower. The check that follows covers only the members that are marked as within it. On 16 measured thresholds of dissociative ionisation (of halomethanes, three hydrides and three carbonyls), ωB97M-V is off by a mean of 0.25 eV (2.1%), which passes the limit of 3% that was set beforehand, as do its trends."], "members": [{"member": "e⁻ + ZnCl(OSiH3) → ZnCl⁺ + SiH3O + 2 e⁻", "ωB97M-V": 13.22, "PBE0-D3(BJ)": 13.14, "r²SCAN-D4": 13.31, "B2GP-PLYP-D3(BJ)": 13.36, "CCSD(T)": 13.48}, {"member": "e⁻ + AlCl(OSiH3) → AlCl⁺ + SiH3O + 2 e⁻", "ωB97M-V": 12.76, "PBE0-D3(BJ)": 12.78, "r²SCAN-D4": 12.8, "B2GP-PLYP-D3(BJ)": 12.93, "CCSD(T)": 12.99}, {"member": "e⁻ + SiCl(OSiH3) → SiCl⁺ + SiH3O + 2 e⁻", "ωB97M-V": 12.64, "PBE0-D3(BJ)": 12.7, "r²SCAN-D4": 12.71, "B2GP-PLYP-D3(BJ)": 12.8, "CCSD(T)": 12.84}], "agreement": {"margin": 0.05, "all methods": {"on_each_member's_sign": {"agree": 3, "disagree": 0}, "on_each_pair's_order": {"agree": 3, "disagree": 0}}, "PBE0-D3(BJ) against ωB97M-V": {"on_each_member's_sign": {"agree": 3, "disagree": 0}, "on_each_pair's_order": {"agree": 3, "disagree": 0}, "mean_difference": 0.0, "mean_absolute_difference_as_percent_of_the_mean_size": 0.4, "mean_absolute_difference_in_changes_between_members_as_percent_of_their_mean_size": 24.1}, "r²SCAN-D4 against ωB97M-V": {"on_each_member's_sign": {"agree": 3, "disagree": 0}, "on_each_pair's_order": {"agree": 3, "disagree": 0}, "mean_difference": 0.0667, "mean_absolute_difference_as_percent_of_the_mean_size": 0.5, "mean_absolute_difference_in_changes_between_members_as_percent_of_their_mean_size": 8.6}, "B2GP-PLYP-D3(BJ) against ωB97M-V": {"on_each_member's_sign": {"agree": 3, "disagree": 0}, "on_each_pair's_order": {"agree": 3, "disagree": 0}, "mean_difference": 0.157, "mean_absolute_difference_as_percent_of_the_mean_size": 1.2, "mean_absolute_difference_in_changes_between_members_as_percent_of_their_mean_size": 5.2}, "CCSD(T) against ωB97M-V": {"on_each_member's_sign": {"agree": 3, "disagree": 0}, "on_each_pair's_order": {"agree": 3, "disagree": 0}, "mean_difference": 0.23, "mean_absolute_difference_as_percent_of_the_mean_size": 1.8, "mean_absolute_difference_in_changes_between_members_as_percent_of_their_mean_size": 10.3}}}, {"quantity": "the threshold at 0 K of dissociative attachment, with the electron on what remains, in eV", "methods_and_checks": ["A threshold is the least energy that an electron has to bring for the parts at rest, with no barrier or resonance calculated, and a negative one means that the step gives out energy. Single points in PySCF, in a triple-zeta basis with diffuse functions (quadruple zeta for CCSD(T)), on ωB97X-D3(BJ) structures, with a shared spin–orbit shift and, unless the value is vertical, zero-point energy. A member may never have been made. Each ion has the lowest form that any start reached. Other isomers weren't searched for, and may lie lower. Thresholds of attachment aren't checked against measurements."], "members": [{"member": "e⁻ + ZnCl(OSiH3) → ZnCl⁻ + SiH3O", "ωB97M-V": 2.19, "PBE0-D3(BJ)": 2.11, "r²SCAN-D4": 2.13, "B2GP-PLYP-D3(BJ)": 2.34, "CCSD(T)": 2.47}, {"member": "e⁻ + AlCl(OSiH3) → AlCl⁻ + SiH3O", "ωB97M-V": 3.46, "PBE0-D3(BJ)": 3.38, "r²SCAN-D4": 3.5, "B2GP-PLYP-D3(BJ)": 3.71, "CCSD(T)": 3.6}, {"member": "e⁻ + SiCl(OSiH3) → SiCl⁻ + SiH3O", "ωB97M-V": 4.41, "PBE0-D3(BJ)": 3.96, "r²SCAN-D4": 3.86, "B2GP-PLYP-D3(BJ)": 4.36, "CCSD(T)": 4.31}], "agreement": {"margin": 0.05, "all methods": {"on_each_member's_sign": {"agree": 3, "disagree": 0}, "on_each_pair's_order": {"agree": 3, "disagree": 0}}, "PBE0-D3(BJ) against ωB97M-V": {"on_each_member's_sign": {"agree": 3, "disagree": 0}, "on_each_pair's_order": {"agree": 3, "disagree": 0}, "mean_difference": -0.203, "mean_absolute_difference_as_percent_of_the_mean_size": 6.1, "mean_absolute_difference_in_changes_between_members_as_percent_of_their_mean_size": 16.7}, "r²SCAN-D4 against ωB97M-V": {"on_each_member's_sign": {"agree": 3, "disagree": 0}, "on_each_pair's_order": {"agree": 3, "disagree": 0}, "mean_difference": -0.19, "mean_absolute_difference_as_percent_of_the_mean_size": 6.5, "mean_absolute_difference_in_changes_between_members_as_percent_of_their_mean_size": 26.6}, "B2GP-PLYP-D3(BJ) against ωB97M-V": {"on_each_member's_sign": {"agree": 3, "disagree": 0}, "on_each_pair's_order": {"agree": 3, "disagree": 0}, "mean_difference": 0.117, "mean_absolute_difference_as_percent_of_the_mean_size": 4.5, "mean_absolute_difference_in_changes_between_members_as_percent_of_their_mean_size": 13.5}, "CCSD(T) against ωB97M-V": {"on_each_member's_sign": {"agree": 3, "disagree": 0}, "on_each_pair's_order": {"agree": 3, "disagree": 0}, "mean_difference": 0.107, "mean_absolute_difference_as_percent_of_the_mean_size": 5.2, "mean_absolute_difference_in_changes_between_members_as_percent_of_their_mean_size": 17.1}}}]}